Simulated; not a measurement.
{"formula": "Ba4Ga4SnSe12", "space_group": "P-42_1c", "property": "spin–orbit splittings at the band edges", "method": {"name": "r²SCAN with spin–orbit coupling", "program": "dft", "known_error": "In our tests on 11 semiconductors with no atom heavier than tellurium, r²SCAN's split-off energies were typically 5% under the measured ones (in Carrier and Wei, arXiv:cond-mat/0403409), while its gaps are usually too narrow, and its spin splittings have had only one test against measurement (Sakano et al., arXiv:1205.3005)."}, "notes": ["The bands, and so the gap, were made self-consistent with spin–orbit coupling, with no atom moved.", "The remaining notes are on the crystal's structure and ground state.", "The gap in r²SCAN+rVV10 is typically 20 to 30% too narrow, by our tests.", "With spin–orbit coupling a gap in r²SCAN+rVV10 is usually too narrow, so it needn't be nearer the real one than the gap without."], "caution": "The crystal's structure or ground state is in some doubt; see the notes after the results.", "structure": {"cell": {"a": 13.663, "c": 6.487}, "sites": [["Ba", "8e", 0.0207, 0.3062, 0.4534], ["Ga", "8e", 0.1431, 0.7556, 0.9477], ["Sn", "2a", 0, 0, 0], ["Se", "8e", 0.0138, 0.6417, 0.9559], ["Se", "8e", 0.0919, 0.8947, 0.7422], ["Se", "8e", 0.1961, 0.794, 0.2924]], "relaxed_in": "r²SCAN+rVV10", "starting_structure": "a measured one from the Crystallography Open Database"}, "values": {"r²SCAN_gap_without_the_coupling_eV": 1.95, "r²SCAN_gap_with_the_coupling_eV": 1.82, "valence_top_at": "Γ", "conduction_bottom_at": "Γ", "valence_spin_splitting_meV": 0, "valence_spin_splitting_coefficient_α_eV_Å": "under 0.05", "conduction_spin_splitting_meV": 0, "conduction_spin_splitting_coefficient_α_eV_Å": "under 0.05"}, "measured": ["Measured: band gap 2.16 eV (tetragonal)."], "ground_state": {"method": "r²SCAN+rVV10", "program": "dft", "energy_above_hull_meV_per_atom": 0, "magnetic_order": "none"}, "notes_on_the_results": {"notes": ["Without the coupling, neither edge is a threefold level that lies clear of the other bands, so no split-off energy is given.", "Spins at the valence edge: the band's two branches lie within 1 meV of each other. Near Γ they have no splitting that is linear in k, or one with a coefficient under 0.05 eV Å. The fit gives about 0.039, which is too small to be resolved here.", "Spins at the conduction edge: the band's two branches lie within 1 meV of each other. Near Γ they have no splitting that is linear in k, or one with a coefficient under 0.05 eV Å. The fit gives about 0.027, which is too small to be resolved here.", "The remaining notes are on the crystal's structure and ground state.", "The ground state's band edges weren't searched for again with spin–orbit coupling, so its gap with that may be too wide."]}, "run_times": {"this_property": ["r²SCAN single point (42 atoms, 8 k-points): 36 s on 4 vCPUs (AMD EPYC).", "r²SCAN single point (42 atoms, 32 k-points): 31 s on 16 vCPUs (AMD EPYC).", "r²SCAN single point with band energies, 2 runs (42 atoms, 8 k-points): 82 s (bands at 24 k-points) and 1.9 min (bands at 46 k-points) on 16 vCPUs (AMD EPYC).", "r²SCAN+SOC single point with band energies (42 atoms, 8 k-points, with a search for the band edges over many further k-points): 9.4 min on 16 vCPUs (AMD EPYC).", "Together these used 3.6 vCPU-hours."]}}